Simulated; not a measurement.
{"formula": "La12Co7Al", "space_group": "R-3", "property": "magnetic ground state among collinear orders", "method": {"name": "r²SCAN", "program": "dft", "known_error": "On metals of V to Ni other than oxides and halides in our tests, it told rightly whether a magnet has a net moment or is an antiferromagnet in 82 of 96, made strong magnets' net moments 14% too large on average, and gave moments to 13 of 22 that have no magnetic order. Its competing phases and elements may have used any of our builds. Put on one zero, their energies agreed within 0.13 meV per atom in nine of ten, but about one magnetic run in fifty ended in another state."}, "notes": ["The moments are spins alone, and a site's is that within a sphere whose radius is about 0.4 of its atom's shortest bond.", "A label such as Co1 counts that element's sites, in the structure's order.", "r²SCAN puts the magnetic metals Cr, Fe and Co too low in energy beside many of their compounds, so one that has been made can seem unstable, most of all where that element is among its competing phases.", "Plain r²SCAN's moments in the antiferromagnetic metals that we tested were about right where the measured ones are large, but 1 to 2 μB too high where those are about 2 μB or less. Plain r²SCAN also gives moments, small or large, to many metals that have no magnetic order."], "structure": {"cell": {"a": 14.557, "c": 9.031}, "sites": [["La", "18f", -0.0094, 0.433, 0.8302], ["La", "18f", 0.0546, 0.1632, 0.7939], ["Co", "3a", 0, 0, 0], ["Co", "18f", 0.0651, 0.1813, 0.4184], ["Al", "3b", 0, 0, 0.5]], "relaxed_in": "r²SCAN", "starting_structure": "a calculated one from the Alexandria database"}, "values": {"magnetic_order": "antiferromagnetic", "kind_of_order_is_decided_in_this_method": false, "net_moment_μB_per_formula_unit": 0.0, "site_moments_μB": {"Co1": [0.16, -0.16]}}, "ground_state": {"method": "r²SCAN", "program": "dft", "energy_above_hull_meV_per_atom": 95}, "notes_on_the_results": {"notes": ["The magnetic order is undecided, since the lowest states are too close to rank with confidence. The values are for one of them. Spins are opposed in all of the Co1–Co1 pairs at 8.93 Å and in all at 9.03 Å. The spins form alternating (001) layers, 3.0 Å apart. DFT often gives a metal weak moments that the real one lacks, so this one's may not be real.", "This is the lowest state found from seven collinear starts. With the full k-points, and relaxed only where that promised a gain, this state lies 2.8 meV per magnetic atom below the state without moments. Relaxing this order promised next to no gain, so its structure is the one to which the parallel start relaxed. The atoms that count as magnetic here are 1/7 of the Co."]}}